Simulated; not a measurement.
{"formula": "Cs4Bi2CdCl12", "space_group": "R-3m", "property": "electric field gradients and quadrupole couplings", "method": {"name": "r²SCAN+rVV10", "program": "dft", "known_error": "In our tests on 74 crystals, 83 quadrupole couplings of various elements lay typically 10% from the measured ones, and within 25% four times in five, though small ones can be far off."}, "notes": ["The gradients are for atoms at rest. Vzz is the tensor's principal value of largest size. A coupling is the size of eQVzz/h, for the isotope's tabulated quadrupole moment Q (Stone, IAEA, INDC(NDS)-0833, 2021, and for Bi arXiv:2503.19488). A site's number counts its element's sites in the structure's order. The gradients are calculated with harder PAW data than usual, which can change the gradients at elements other than Bi by about a tenth.", "Spin–orbit coupling is left out, which can move the gradients at and beside Bi. In our tests it moved some heavy elements' by next to nothing, and Bi's in Bi₂Se₃ by over half.", "The remaining notes are on the crystal's structure and ground state.", "Without spin–orbit coupling, the gap in r²SCAN+rVV10 of a compound of Pb, Bi or Po can be far wider than the real one, as it is in PbTe and Bi₂Te₃.", "With spin–orbit coupling a gap in r²SCAN+rVV10 is usually too narrow, so it needn't be nearer the real one than the gap without."], "values": {"sites": {"Cs1": {"Vzz_1e21_V_per_m2": 0.57, "asymmetry": 0.0, "isotope": "133Cs", "quadrupole_coupling_size_MHz": 0.048, "highest_NQR_line_MHz": 0.01}, "Cs2": {"Vzz_1e21_V_per_m2": -0.35, "asymmetry": 0.0, "isotope": "133Cs", "quadrupole_coupling_size_MHz": 0.029, "highest_NQR_line_MHz": 0.006}, "Bi": {"Vzz_1e21_V_per_m2": -6.08, "asymmetry": 0.0, "Vzz_axis": "along c", "isotope": "209Bi", "quadrupole_coupling_size_MHz": 62.1, "highest_NQR_line_MHz": 10.3}, "Cd": {"Vzz_1e21_V_per_m2": -0.26, "asymmetry": 0.0}, "Cl1": {"Vzz_1e21_V_per_m2": 10.7, "asymmetry": 0.01, "isotope": "35Cl", "quadrupole_coupling_size_MHz": 21.1, "highest_NQR_line_MHz": 10.6}, "Cl2": {"Vzz_1e21_V_per_m2": 11.6, "asymmetry": 0.0, "isotope": "35Cl", "quadrupole_coupling_size_MHz": 22.8, "highest_NQR_line_MHz": 11.4}}}, "structure": {"cell": {"a": 7.524, "c": 37.013}, "sites": [["Cs", "6c", 0, 0, 0.1258], ["Cs", "6c", 0, 0, 0.3765], ["Bi", "6c", 0, 0, 0.2454], ["Cd", "3a", 0, 0, 0], ["Cl", "18h", 0.1624, 0.8376, 0.9595], ["Cl", "18h", 0.166, 0.834, 0.2073]], "relaxed_in": "r²SCAN+rVV10", "starting_structure": "a calculated one from the Open Quantum Materials Database"}, "ground_state": {"method": "r²SCAN+rVV10", "program": "dft", "energy_above_hull_meV_per_atom": 0, "magnetic_order": "none"}, "notes_on_the_results": {"notes": ["By Löwdin's projections, Bi's p orbital along the axis of Vzz holds 0.63 electrons, and the two across it 0.61 each on average. These counts move charge from anions to cations, so they compare only between sites with like neighbours, and to about 0.03 electron. In our tests an imbalance of under 0.2 electron followed the gradient poorly."]}, "run_times": {"this_property": ["r²SCAN+rVV10 single point with electric field gradients (19 atoms, 64 k-points, 800 eV cutoff): 71 s on 4 vCPUs (AMD EPYC).", "r²SCAN+rVV10 single point (19 atoms, 64 k-points): 27 s on 4 vCPUs (AMD EPYC).", "Together these used 6.5 vCPU-minutes."]}}